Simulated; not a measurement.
{"formula": "HfTi2Se4", "space_group": "C2/m", "property": "electric field gradients and quadrupole couplings", "method": {"name": "r²SCAN", "program": "dft", "known_error": "In our tests on 74 crystals, none a known magnet or with a U, 83 quadrupole couplings lay typically 10% from the measured ones, but small ones can be far off, and in four salts with nearly degenerate d orbitals Fe's Mössbauer splittings were mostly 1.6 to 3 times too large."}, "notes": ["The gradients are for atoms at rest. Vzz is the tensor's principal value of largest size. A coupling is the size of eQVzz/h, for the isotope's tabulated quadrupole moment Q (Stone, IAEA, INDC(NDS)-0833, 2021). A site's number counts its element's sites in the structure's order.", "Spin–orbit coupling is left out, which can move the gradients at and beside Hf. In our tests it moved some heavy elements' by next to nothing, and Bi's in Bi₂Se₃ by over half.", "The gradients are those of the magnetic state, whose order, uneven filling of the orbitals or slight distortion can give a site a gradient or an asymmetry that the structure's symmetry forbids. Where it makes a site's atoms differ, the largest is given. An NQR line leaves out the hyperfine field of that order, which would split it.", "The remaining notes are on the crystal's structure and ground state.", "Without a U, r²SCAN can turn an insulating sulfide or selenide with moments into a metal, as r²SCAN did GaV₄S₈ in our tests, though most such metals had no gap in HSE06 either.", "r²SCAN can give a metal moments that are too large, or that the real one lacks, and can choose the wrong order."], "caution": "Some of these results are doubtful; see the notes after them.", "values": {"sites": {"Hf": {"Vzz_1e21_V_per_m2": -19.4, "asymmetry": 0.56, "isotope": "177Hf", "quadrupole_coupling_size_MHz": 1585, "highest_NQR_line_MHz": 328}, "Ti": {"Vzz_1e21_V_per_m2": -2.31, "asymmetry": 0.92, "Vzz_axis": "at 56° to its shortest bond (to Se)", "isotope": "49Ti", "quadrupole_coupling_size_MHz": 13.8, "highest_NQR_line_MHz": 2.69}, "Se1": {"Vzz_1e21_V_per_m2": -3.51, "asymmetry": 0.25}, "Se2": {"Vzz_1e21_V_per_m2": -3.98, "asymmetry": 0.51}}}, "structure": {"cell": {"a": 13.851, "b": 3.674, "c": 6.542, "beta": 117.47}, "sites": [["Hf", "2a", 0, 0, 0], ["Ti", "4i", 0.2533, 0, 0.3032], ["Se", "4i", 0.1133, 0, 0.4552], ["Se", "4i", 0.3631, 0, 0.0259]], "relaxed_in": "r²SCAN", "starting_structure": "a calculated one from the Alexandria database"}, "ground_state": {"method": "r²SCAN", "program": "dft", "energy_above_hull_meV_per_atom": 40, "magnetic_order": "antiferromagnetic"}, "notes_on_the_results": {"notes": ["At Hf, Se1 and Se2, a coarser mesh of k-points may change the gradient by up to a quarter, or by 0.04 × 10²¹ V/m² where it is small.", "Where the asymmetry is near 1, Vzz's sign and axis say little.", "The remaining notes are on the crystal's structure and ground state.", "In its magnetic order, a distortion strains the crystal by up to 0.7% and shifts atoms by up to 0.07 Å, which is averaged out in the structure that is given."]}, "run_times": {"this_property": ["r²SCAN single point with electric field gradients, 2 runs (14 atoms, spin-polarised): 1.9 min (7×7×7 k-mesh) and 2.8 min (9×9×9 k-mesh) on 16 vCPUs (AMD EPYC)."]}}